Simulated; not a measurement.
{"formula": "Na2Po", "space_group": "Fm-3m", "property": "Bader charges", "method": {"name": "r²SCAN+rVV10, with Bader's analysis of the density", "program": "our DFT code", "known_error": "In our tests on over 100 crystals, our DFT code's and VASP's mean charges of an element differed by 0.01 e in the median, and by about 0.3 e at most, in perchlorates, where our DFT code's match a calculation with all the electrons."}, "notes": ["A Bader charge is not an oxidation state: in a salt it's usually smaller, and in an alloy it also counts how the atoms share the space.", "Our own script averages the atoms' charges, and gives any maximum of the density on a bond between two like atoms of a non-metal or metalloid to those atoms.", "The values leave out spin–orbit coupling.", "The remaining notes are on the crystal's structure and ground state.", "Nearly all the compounds of Po from which the hull is built are copies of like elements' compounds, so a missing competing phase is likelier than usual.", "Without spin–orbit coupling, the gap in r²SCAN+rVV10 of a compound of Pb, Bi or Po can be far wider than the real one, as it is in PbTe and Bi₂Te₃.", "With spin–orbit coupling a gap in r²SCAN+rVV10 is usually too narrow, so it needn't be nearer the real one than the gap without."], "values": {"mean_charges_e": {"Na": 0.82, "Po": -1.63}, "mean_basin_volumes_Å3": {"Na": 11.5, "Po": 77.3}}, "structure": {"cell": {"a": 7.416}, "sites": [["Na", "8c", 0.25, 0.25, 0.25], ["Po", "4a", 0, 0, 0]], "relaxed_in": "r²SCAN+rVV10", "starting_structure": "a guess, made by putting other elements into another crystal's structure, with its cell estimated from like compounds, by learned potentials and a fit to DFT's volumes"}, "ground_state": {"method": "r²SCAN+rVV10", "program": "our DFT code", "energy_above_hull_meV_per_atom": 0, "magnetic_order": "none"}, "run_times": {"this_property": ["Our DFT code, r²SCAN+rVV10 single point with Bader charges (3 atoms, 7×7×7 k-mesh): 8 s on 4 vCPUs (Intel Xeon)."]}}